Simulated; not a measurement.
{"formula": "Sr8RhSi2O14", "space_group": "C2", "property": "electric field gradients and quadrupole couplings", "method": {"name": "r²SCAN", "program": "dft", "known_error": "In our tests on 74 crystals, none a known magnet or with a U, 83 quadrupole couplings lay typically 10% from the measured ones, but small ones can be far off, and in four salts with nearly degenerate d orbitals Fe's Mössbauer splittings were mostly 1.6 to 3 times too large."}, "notes": ["The gradients are for atoms at rest. Vzz is the tensor's principal value of largest size. A coupling is the size of eQVzz/h, for the isotope's tabulated quadrupole moment Q (Stone, IAEA, INDC(NDS)-0833, 2021). A site's number counts its element's sites in the structure's order.", "The gradients are those of the magnetic state, whose order, uneven filling of the orbitals or slight distortion can give a site a gradient or an asymmetry that the structure's symmetry forbids. Where it makes a site's atoms differ, the largest is given. An NQR line leaves out the hyperfine field of that order, which would split it.", "The remaining notes are on the crystal's structure and ground state.", "r²SCAN can choose the wrong magnetic order, or give one to a crystal that really has none."], "caution": "The crystal's structure or ground state is in some doubt; see the notes after the results.", "structure": {"cell": {"a": 18.877, "b": 5.698, "c": 7.205, "beta": 110.23}, "sites": [["Sr", "4c", 0.0236, 0, 0.7987], ["Sr", "4c", 0.0908, 0.4817, 0.4563], ["Sr", "4c", 0.1654, 0.4992, 0.9897], ["Sr", "4c", 0.1849, 0.9949, 0.2896], ["Rh", "2a", 0, 0.501, 0], ["Si", "4c", 0.1737, 0.9726, 0.7063], ["O", "4c", 0.0386, 0.5042, 0.7549], ["O", "4c", 0.0775, 0.2596, 0.1345], ["O", "4c", 0.0773, 0.7383, 0.1336], ["O", "4c", 0.0908, 0.0212, 0.5383], ["O", "4c", 0.1742, 0.0292, 0.9283], ["O", "4c", 0.1965, 0.697, 0.6997], ["O", "4c", 0.2364, 0.1366, 0.6587]], "relaxed_in": "r²SCAN", "starting_structure": "a guess, made by putting other elements into another crystal's structure, and relaxing or resizing it with learned potentials"}, "values": {"sites": {"Sr1": {"Vzz_1e21_V_per_m2": -4.34, "asymmetry": 0.42, "isotope": "87Sr", "quadrupole_coupling_size_MHz": 32.0, "highest_NQR_line_MHz": 5.25}, "Sr2": {"Vzz_1e21_V_per_m2": -10.9, "asymmetry": 0.25, "isotope": "87Sr", "quadrupole_coupling_size_MHz": 80.1, "highest_NQR_line_MHz": 13.3}, "Sr3": {"Vzz_1e21_V_per_m2": -6.71, "asymmetry": 0.72, "isotope": "87Sr", "quadrupole_coupling_size_MHz": 49.5, "highest_NQR_line_MHz": 7.88}, "Sr4": {"Vzz_1e21_V_per_m2": -8.0, "asymmetry": 0.29, "isotope": "87Sr", "quadrupole_coupling_size_MHz": 59.0, "highest_NQR_line_MHz": 9.77}, "Rh": {"Vzz_1e21_V_per_m2": -12.4, "asymmetry": 0.12}, "Si": {"Vzz_1e21_V_per_m2": -0.49, "asymmetry": 0.48}, "O1": {"Vzz_1e21_V_per_m2": 10.0, "asymmetry": 0.39, "Vzz_axis": "towards a neighbouring Rh", "isotope": "17O", "quadrupole_coupling_size_MHz": 6.22, "highest_NQR_line_MHz": 1.81}, "O2": {"Vzz_1e21_V_per_m2": 7.6, "asymmetry": 0.66, "Vzz_axis": "towards a neighbouring Rh", "isotope": "17O", "quadrupole_coupling_size_MHz": 4.7, "highest_NQR_line_MHz": 1.32}, "O3": {"Vzz_1e21_V_per_m2": 7.42, "asymmetry": 0.62, "Vzz_axis": "towards a neighbouring Rh", "isotope": "17O", "quadrupole_coupling_size_MHz": 4.59, "highest_NQR_line_MHz": 1.29}, "O4": {"Vzz_1e21_V_per_m2": 3.54, "asymmetry": 0.12, "Vzz_axis": "towards a neighbouring Si", "isotope": "17O", "quadrupole_coupling_size_MHz": 2.19, "highest_NQR_line_MHz": 0.656}, "O5": {"Vzz_1e21_V_per_m2": 3.09, "asymmetry": 0.23, "Vzz_axis": "towards a neighbouring Si", "isotope": "17O", "quadrupole_coupling_size_MHz": 1.92, "highest_NQR_line_MHz": 0.569}, "O6": {"Vzz_1e21_V_per_m2": 3.66, "asymmetry": 0.06, "Vzz_axis": "towards a neighbouring Si", "isotope": "17O", "quadrupole_coupling_size_MHz": 2.27, "highest_NQR_line_MHz": 0.679}, "O7": {"Vzz_1e21_V_per_m2": 3.13, "asymmetry": 0.4, "Vzz_axis": "towards a neighbouring Si", "isotope": "17O", "quadrupole_coupling_size_MHz": 1.94, "highest_NQR_line_MHz": 0.564}}}, "ground_state": {"method": "r²SCAN", "program": "dft", "energy_above_hull_meV_per_atom": 1, "magnetic_order": "antiferromagnetic"}, "notes_on_the_results": {"notes": ["By Löwdin's projections, O1's p orbital along the axis of Vzz holds 1.50 electrons, and the two across it 1.73 each on average; O2's p orbital along the axis of Vzz holds 1.53 electrons, and the two across it 1.71 each on average; O3's p orbital along the axis of Vzz holds 1.52 electrons, and the two across it 1.71 each on average. These counts move charge from anions to cations, so they compare only between sites with like neighbours, and to about 0.03 electron. In our tests such counts followed large changes of a gradient, but not always those of about 10%.", "The remaining notes are on the crystal's structure and ground state.", "Without a U, the gap in r²SCAN of a compound with moments on an open d shell can be several times too narrow.", "The ground state leaves out spin–orbit coupling, which is strong on Rh, and can change or remove the moments, and with them the order and any gap."]}, "run_times": {"this_property": ["r²SCAN single point with electric field gradients (50 atoms, 60 k-points, spin-polarised): 2.3 min on 16 vCPUs (AMD EPYC).", "r²SCAN single point (50 atoms, 60 k-points, spin-polarised): 2.7 min on 16 vCPUs (AMD EPYC).", "Together these used 80 vCPU-minutes."]}}